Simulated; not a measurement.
{"formula": "C21H28N2O6", "space_group": "P1", "property": "Bader charges", "method": {"name": "r²SCAN+rVV10, with Bader's analysis of the density", "program": "our DFT code", "known_error": "In our tests on over 100 crystals, our DFT code's and VASP's mean charges of an element differed by 0.01 e in the median, and by about 0.3 e at most, in perchlorates, where our DFT code's match a calculation with all the electrons."}, "notes": ["Sites are numbered by element in the order of the structure's list, and are given only where an element's atoms differ by 0.05 e or more.", "A Bader charge is not an oxidation state: in a salt it's usually smaller, and in an alloy it also counts how the atoms share the space.", "Our own script averages the atoms' charges, and gives any maximum of the density on a bond between two like atoms of a non-metal or metalloid to those atoms.", "The remaining notes are on the crystal's structure and ground state.", "In a crystal of molecules, the gap in r²SCAN+rVV10 was typically 35 to 45% narrower than by G₀W₀ in our tests."], "structure": {"cell": {"a": 4.659, "b": 9.206, "c": 12.488, "alpha": 70.47, "beta": 79.58, "gamma": 74.14}, "sites": [["C", "1a", 0, 0, 0], ["C", "1a", 0.013, 0.5875, 0.7993], ["C", "1a", 0.0076, 0.0421, 0.2799], ["C", "1a", 0.1101, 0.8121, 0.8493], ["C", "1a", 0.1246, 0.9867, 0.8028], ["C", "1a", 0.215, 0.0364, 0.8943], ["C", "1a", 0.2854, 0.4094, 0.4813], ["C", "1a", 0.3161, 0.5638, 0.4273], ["C", "1a", 0.4141, 0.4181, 0.1478], ["C", "1a", 0.453, 0.6321, 0.4814], ["C", "1a", 0.5135, 0.3899, 0.6346], ["C", "1a", 0.5601, 0.5439, 0.5874], ["C", "1a", 0.647, 0.4339, 0.054], ["C", "1a", 0.7075, 0.6112, 0.6464], ["C", "1a", 0.7973, 0.7882, 0.1482], ["C", "1a", 0.8126, 0.0145, 0.3932], ["C", "1a", 0.8505, 0.5271, 0.7403], ["C", "1a", 0.8944, 1.0019, 0.1902], ["C", "1a", 0.9284, 0.0623, 0.4798], ["C", "1a", 0.9976, 0.7622, 0.7643], ["C", "1a", 1.0033, 0.8241, 0.0386], ["H", "1a", 0.0236, 0.1659, 0.2469], ["H", "1a", 0.1339, 0.7944, 0.6825], ["H", "1a", 0.1576, -0.004, 0.4965], ["H", "1a", 0.1814, 0.3526, 0.4404], ["H", "1a", 0.2366, 0.9701, 0.2915], ["H", "1a", 0.2333, 0.7557, 0.0556], ["H", "1a", 0.2173, 0.2473, 0.9054], ["H", "1a", 0.2309, 0.6289, 0.3453], ["H", "1a", 0.3349, 0.7393, 0.8699], ["H", "1a", 0.3285, 0.1194, 0.6673], ["H", "1a", 0.4414, 0.9661, 0.9147], ["H", "1a", 0.4816, 0.7522, 0.4415], ["H", "1a", 0.5488, 0.4556, 0.9753], ["H", "1a", 0.5792, 0.3179, 0.7185], ["H", "1a", 0.5651, 0.8515, 0.1324], ["H", "1a", 0.5822, 0.0821, 0.379], ["H", "1a", 0.7451, 0.5327, 0.0454], ["H", "1a", 0.7, 0.7372, 0.6094], ["H", "1a", 0.6636, 0.0696, 0.1721], ["H", "1a", 0.7885, 0.0427, 0.5609], ["H", "1a", 0.826, 0.3264, 0.0674], ["H", "1a", 0.7689, 0.8309, 0.7482], ["H", "1a", 0.7705, 0.069, 0.9814], ["H", "1a", 0.811, 0.6615, 0.1863], ["H", "1a", 0.8064, 0.8892, 0.4262], ["H", "1a", 0.8694, 0.4006, 0.7751], ["H", "1a", 0.9299, 0.188, 0.4478], ["H", "1a", 0.8989, 0.0583, 0.7813], ["O", "1a", 0.0877, 0.0404, 0.0879], ["O", "1a", 0.1634, 0.4941, 0.8765], ["O", "1a", 0.2132, 0.1989, 0.8479], ["O", "1a", 0.3323, 0.0057, 0.7046], ["O", "1a", 0.9077, 0.786, 0.9519], ["O", "1a", 0.8976, 0.8389, 0.2287], ["N", "1a", 0.2234, 0.4066, 0.2214], ["N", "1a", 0.3787, 0.324, 0.584]], "relaxed_in": "r²SCAN+rVV10", "starting_structure": "a measured one from the Crystallography Open Database"}, "values": {"mean_charges_e": {"C": 0.33, "H": 0.09, "O": -1.15, "N": -1.32}, "charges_of_unlike_sites_e": {"C1": 0.48, "C2": 0.97, "C3": 0.03, "C4": 0.5, "C5": 0.56, "C6": 0.53, "C7": 0.54, "C8": -0.03, "C9": 0.94, "C10": -0.05, "C11": 0.58, "C12": -0.01, "C13": 0.04, "C14": -0.06, "C15": 0.47, "C16": 0.04, "C17": -0.04, "C18": 0.99, "C19": -0.01, "C20": -0.04, "C21": 0.52, "H1": 0.04, "H2": 0.07, "H3": 0.0, "H4": 0.09, "H5": 0.01, "H6": 0.02, "H7": 0.6, "H8": 0.11, "H9": 0.03, "H10": 0.62, "H11": 0.04, "H12": 0.07, "H13": 0.13, "H14": 0.09, "H15": 0.05, "H16": 0.0, "H17": 0.12, "H18": 0.07, "H19": 0.02, "H20": 0.03, "H21": 0.1, "H22": 0.09, "H23": 0.02, "H24": 0.07, "H25": -0.01, "H26": 0.11, "H27": 0.01, "H28": 0.02, "O1": -1.13, "O2": -1.19, "O3": -1.17, "O4": -1.19, "O5": -1.12, "O6": -1.12}, "mean_basin_volumes_Å3": {"C": 8.6, "H": 6.0, "O": 14.7, "N": 19.5}}, "ground_state": {"method": "r²SCAN+rVV10", "program": "our DFT code", "energy_above_hull_meV_per_atom": 205, "magnetic_order": "none"}, "notes_on_the_results": {"notes": ["The remaining notes are on the crystal's structure and ground state.", "Its volume ends 7% smaller than in the measured structure from which it began. The calculation leaves out thermal and zero-point expansion."]}, "run_times": {"this_property": ["Our DFT code, r²SCAN+rVV10 single point with Bader charges (57 atoms, 96 k-points): 53 s on 16 vCPUs (AMD EPYC)."]}}